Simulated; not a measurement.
{"step": "Si–H → bare Si + H on a nearby anion", "site": "a dangling bond on Si, backed by one Ge, one O and one Si", "place": "0.6 Å into the Si₀.₇₅Ge₀.₂₅ from interface 1, the upper (001) face of Si₀.₇₅Ge₀.₂₅ under SiO₂", "stack": "HfO₂/SiO₂ on Si₀.₇₅Ge₀.₂₅(001)", "series": ["H that leaves one passivated site, to end on a nearby anion (at H102, a dangling bond on Si, backed by one Ge, one O and one Si) in a stack of HfO₂/SiO₂ on Si₀.₇₅Ge₀.₂₅(001), by the charge", "the step X–H → bare X + H on a nearby anion (X is the site's own atom), at the dangling bonds in a stack of HfO₂/SiO₂ on Si₀.₇₅Ge₀.₂₅(001)", "X–H → bare X + H on a nearby anion (X is the site's own atom), at the dangling bond that H102 leaves in a stack of HfO₂/SiO₂ on Si(001), and in stacks of the same bonding, by the channel's share of Ge"], "model": "The clean cell has 289 atoms and is 10.9 × 10.9 Å in the plane. It repeats 16 Å of Si₀.₇₅Ge₀.₂₅, 6 Å of amorphous SiO₂, 10 Å of amorphous HfO₂ and 6 Å of amorphous SiO₂, with no vacuum. The cell is a periodic stack of 16 Å of Si₀.₇₅Ge₀.₂₅(001), at Si's r²SCAN lattice in the plane, and 10 Å of amorphous HfO₂, of about 9.5 g/cm³, with 6 Å of amorphous SiO₂ between them on each side. The alloy is ordered, and its outermost plane on each face is all Si. The channel's two faces have 24 Si–O and 4 Si–H bonds, and 2 Si–Si between their own atoms. The film has just enough oxygen to close every shell. The learned potentials NEP89 and PET-MAD melted the film and cooled it over about 160 ps, with restraints that kept the faces' chosen bonds, the layers and a small dipole, and kept it from crystallising. It was chosen from several such quenches for a clean gap and a weak field in the channel, in r²SCAN, as HfO₂/SiO₂ on Si(001), whose elements were then changed. r²SCAN made and undid 12 defects in it, to let it settle, and relaxed its atoms and its period. A real interface has many local structures, and this is only one model.", "method": "Plane-wave PAW DFT in our DFT code, with waves that fade out about a cutoff of 510 eV and end at 561, the one k-point (¼, ¼, ¼) and 0.01 eV of Gaussian smearing. A model of springs sketched routes for this step, with its possible partners and the sides from which they meet. A learned potential followed those, and proposed 4 routes. The meta-GGA r²SCAN took a single point at each one's top, and relaxed the ends of each, with all atoms free in a fixed lattice. It ran a climbing-image nudged elastic band of five inner images on 2 of them, and the one with about the lowest top is given, with a preference for the named bonds and for low ends. The screened hybrid HSE06 then relaxed that route's ends and band again. The values in the double range-separated hybrid HISS are single points on HSE06's structures. The values in the GGA RPBE are single points on r²SCAN's structures. The periodic images of each stage's fitted dipole are removed by this study's own model of layered dielectrics. Every functional's start, top and end were solved with a search for lower electronic states. This is one step at one site of one model, and another mechanism can be lower. The energies have no vibrations, tunnelling or temperature.", "known_errors": "Against 10 measured activation energies of H₂'s reaction with dangling bonds and of the H's loss, with zero-point terms, HSE06 was 0.35 eV off on average (16% of their size). That missed our marks, but beat predicting no change between like cases. The others' mean misses were: HISS 0.36 eV (17%), r²SCAN 0.39 eV (18%). At the Si and Ge of a channel, its barriers counted from H₂ in the gas were on average 0.33 eV too low (21%), and its energies to free an H atom 0.48 eV too high (18%). Some of the measured barriers count from H₂ dissolved in the oxide, which could move that first error by 0.1 eV (6%) either way. Those are all in Si, SiGe, SiC or SiO₂, and no other material's, passivant's or step's energy was checked. In 162 cases drawn at random, a wider search from another seed found a top over 0.1 eV lower in r²SCAN for 11, by up to 1.05 eV (65% of its barrier). In 124 cases, VASP's r²SCAN barrier on the same structures differed by 0.01 eV on average (0.9%).", "notes": ["In r²SCAN another route's end, with the products placed otherwise, lies 0.76 eV under this one's, so the barrier from there is that much higher."], "conventions": "The reaction energy is the end's less the start's. Each is this route's own local minimum, with the reactants or the products side by side, and their lowest form can lie well under it. Atoms keep their numbers in the clean stack, but for added ones and the site's own H, which follow those, and z runs across the layers. Each near atom is given in one periodic image, so a bond may cross the cell's edge. An IAO charge is an atom's charge in our DFT code's intrinsic atomic orbitals.", "bonds_in_HSE06": {"broken": ["Si91–H290"], "formed": ["O205–H290"]}, "barrier_eV": {"HSE06": 3.31, "HISS": 3.55, "r²SCAN": 3.36, "RPBE": 3.08}, "reverse_barrier_eV": {"HSE06": 0.13, "HISS": 0.1, "r²SCAN": 0.17, "RPBE": 0.22}, "reaction_energy_eV": {"HSE06": 3.18, "HISS": 3.45, "r²SCAN": 3.19, "RPBE": 2.86}, "agreement_of_the_functionals": {"spread_of_the_barrier": "0.47 eV, or 14% of HSE06's barrier", "all_give_the_reaction_energy_one_sign": true}, "paths": {"HSE06": {"distance_along_it_angstrom": [0.0, 0.92, 2.03, 2.82, 4.09, 4.84, 5.64], "uncorrected_energy_eV": [0.0, 0.34, 3.12, 3.21, 3.39, 3.34, 3.29], "lengths_angstrom": {"Si91–H290": [1.48, 1.5, 2.26, 2.89, 4.05, 4.68, 5.13], "O205–H290": [3.21, 2.5, 1.19, 1.0, 0.97, 0.97, 0.98]}}, "r²SCAN": {"distance_along_it_angstrom": [0.0, 0.87, 1.89, 2.9, 3.85, 4.76, 5.56], "uncorrected_energy_eV": [0.0, 0.33, 3.03, 3.32, 3.43, 3.36, 3.3], "lengths_angstrom": {"Si91–H290": [1.48, 1.5, 2.2, 3.11, 3.99, 4.75, 5.17], "O205–H290": [3.2, 2.51, 1.31, 0.99, 0.97, 0.98, 0.99]}}}, "hydrogen's_vibrations_in_r²SCAN": {"moving_atoms_with_all_others_held": ["H290"], "harmonic_modes_per_cm": {"start": [682, 798, 2196], "top": ["89i", 1199, 3565], "end": [602, 1270, 3200]}, "zero_point_energy_to_add_eV": {"barrier": {"H": 0.067, "D": 0.048}, "reverse_barrier": {"H": -0.019, "D": -0.014}, "reaction_energy": {"H": 0.087, "D": 0.061}}}, "rates": {"about": "Estimates as (kT/h) exp(−barrier/kT), with any zero-point term above, and with no entropy or tunnelling. They are for atoms that already lie as at that end, so the supply of a reactant isn't in them. A barrier under 0.15 eV has none, nor has a path with no top between its ends, or an end that is held or that lies over a dip. The isotope ratio is from the harmonic partition functions of the modes above. An error of 0.1 eV is a factor of 18 at 125 °C, and of 6 at 400 °C.", "forward at 125 °C": {"log10_per_second": {"HSE06": -29.8, "HISS": -32.9, "r²SCAN": -30.5, "RPBE": -26.9}, "spread_in_decades": 6.0, "rate_over_that_with_D_for_every_moving_H": 0.7}, "forward at 400 °C": {"log10_per_second": {"HSE06": -12.1, "HISS": -13.9, "r²SCAN": -12.5, "RPBE": -10.4}, "spread_in_decades": 3.5, "rate_over_that_with_D_for_every_moving_H": 0.9}, "reverse at 125 °C": {"log10_per_second": {"r²SCAN": 11.0, "RPBE": 10.4}, "spread_in_decades": 0.6, "rate_over_that_with_D_for_every_moving_H": 1.3}, "reverse at 400 °C": {"log10_per_second": {"r²SCAN": 12.0, "RPBE": 11.6}, "spread_in_decades": 0.4, "rate_over_that_with_D_for_every_moving_H": 1.3}}, "electrons_in_HSE06": {"gap of Si₀.₇₅Ge₀.₂₅, eV": 0.91, "start": {"iao_charges": {"H290": -0.1, "Si91": 0.69, "O205": -0.92}}, "top": {"iao_charges": {"H290": 0.46, "Si91": 0.16, "O205": -0.75}, "localised orbitals over the valence edge of Si₀.₇₅Ge₀.₂₅": [{"eV": 0.46, "spin": "both", "filling": 1.0, "largest_shares": {"Si91": 0.42, "Si88": 0.09, "Ge81": 0.08}}]}, "end": {"iao_charges": {"H290": 0.44, "Si91": 0.17, "O205": -0.75}, "localised orbitals over the valence edge of Si₀.₇₅Ge₀.₂₅": [{"eV": 0.57, "spin": "both", "filling": 1.0, "largest_shares": {"Si91": 0.42, "Si88": 0.09, "Ge81": 0.08}}]}}, "ends_in_HSE06": {"start": [{"atom": "H290", "bonds_angstrom": {"Si91": 1.477}}, {"atom": "Si91", "bonds_angstrom": {"H290": 1.477, "O97": 1.66, "Si88": 2.32, "Ge81": 2.339}, "bond_angles_degrees": [107.1, 107.6, 107.9, 110.0, 111.2, 113.1]}, {"atom": "O205", "bonds_angstrom": {"Si175": 1.615, "Si275": 1.617}, "bond_angles_degrees": [146.7]}], "end": [{"atom": "H290", "bonds_angstrom": {"O205": 0.983}}, {"atom": "Si91", "bonds_angstrom": {"O97": 1.745, "Si88": 2.359, "Ge81": 2.383}, "bond_angles_degrees": [99.1, 99.3, 100.8]}, {"atom": "O205", "bonds_angstrom": {"H290": 0.983, "Si175": 1.774, "Si275": 1.78}, "bond_angles_degrees": [109.1, 109.2, 138.7]}]}, "near_atoms_in_HSE06_angstrom": {"start": {"H290": [-0.23, -1.76, -2.48], "O205": [-0.68, 0.69, -0.44], "Si175": [-2.11, -0.07, -0.45], "Si275": [0.27, 1.8, -1.14], "O129": [-1.86, -1.65, -0.64], "O103": [1.47, 1.09, -2.0], "O214": [0.95, 2.7, 0.02], "O242": [-2.88, 0.18, 0.98], "Si217": [-1.4, -3.08, 0.0], "O107": [-3.0, 0.5, -1.69], "O100": [-0.71, 2.68, -2.11], "O264": [0.54, 0.14, 3.51], "O163": [-1.55, 1.37, 2.98], "O272": [0.06, -3.59, -0.57], "Si269": [-2.71, 0.41, 2.58], "Si91": [-0.99, -2.36, -3.59], "Si119": [1.58, -4.19, -0.69], "O262": [-2.78, 3.57, 1.81], "O97": [-2.09, -3.47, -3.04], "Si88": [-2.16, -0.72, -4.74], "O101": [2.04, -4.27, -2.23], "Ge81": [0.55, -3.49, -4.93], "Si94": [-3.2, -4.6, -3.5], "Ge80": [-3.57, -2.09, -6.12]}, "top, those over 0.1 Å from the start": {"H290": [0.0, 0.0, 0.0], "O205": [-0.6, 0.61, -0.46], "Si175": [-2.22, -0.13, -0.48], "Si275": [0.35, 1.9, -1.22], "O129": [-1.86, -1.68, -0.53], "Si91": [-0.87, -2.22, -3.27], "Si88": [-2.09, -0.81, -4.72], "Ge81": [0.47, -3.42, -4.84]}, "end, those over 0.1 Å from the start": {"H290": [-0.62, 0.99, 0.72], "O205": [-0.74, 0.81, -0.23], "Si175": [-2.23, -0.12, -0.46], "Si275": [0.31, 1.9, -1.17], "O242": [-2.98, 0.17, 0.96], "O163": [-1.41, 1.31, 2.71], "Si91": [-0.87, -2.21, -3.28], "Si88": [-2.1, -0.82, -4.73], "Ge81": [0.46, -3.42, -4.84]}}, "other_routes_in_r²SCAN": ["Its end relaxed to the start's bonds, or most of the way.", "Its top lies 0.10 eV over the given one's."], "run_times": ["r²SCAN relaxation in our DFT code (289 atoms): 197 s on 16 vCPUs (AMD EPYC).", "r²SCAN single point with a search for lower states in our DFT code, 4 runs (289 atoms): 242 to 789 s each on 32 vCPUs (AMD EPYC, Intel Xeon).", "sketches of the reaction's routes from a model of springs: 5 s on 2 vCPUs (AMD EPYC).", "searches for saddles and their ends with a learned potential, and not DFT (289 atoms): 24 s on one shared H100.", "r²SCAN single point in our DFT code, 4 runs (289 atoms): 74 to 298 s each on 16 vCPUs (AMD EPYC, Intel Xeon).", "r²SCAN relaxation of a reaction's end in our DFT code, 8 runs (289 atoms): 136 to 978 s each on 16 vCPUs (AMD EPYC, AMD EPYC 9755, Intel Xeon).", "r²SCAN elastic band in our DFT code, 2 runs (289 atoms): 761 to 1,035 s each on 32 vCPUs (AMD EPYC).", "HSE06 relaxation in our DFT code (289 atoms): 642 s on 32 vCPUs (AMD EPYC).", "HSE06 single point with a search for lower states in our DFT code (289 atoms): 87 s on one H200.", "HSE06 relaxation of a reaction's end in our DFT code, 2 runs (289 atoms): 20 to 28 s each on one H100.", "HSE06 elastic band in our DFT code (289 atoms): 165 s on one H100.", "HSE06 single point with a search for lower states in our DFT code, 3 runs (289 atoms): 79 to 87 s each on one H100.", "HISS single point with a search for lower states in our DFT code, 4 runs (289 atoms): 102 to 122 s each on one H100.", "RPBE single point with a search for lower states in our DFT code, 4 runs (289 atoms): 91 to 167 s each on 32 vCPUs (AMD EPYC, Intel Xeon).", "r²SCAN displacements of hydrogen in our DFT code, 3 runs (289 atoms): 489 to 904 s each on 16 vCPUs (Intel Xeon, Intel Xeon 6975P-C)."]}